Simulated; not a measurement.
{"formula": "CuCr2Se4", "space_group": "Fd-3m", "property": "vacancy", "of": {"defect": "Cu vacancy", "charge": 0}, "method": {"name": "r²SCAN supercell, relaxed in a fixed cell", "program": "dft", "known_error": "In 25 pure metals the vacancy's energy was 0.3 eV from the measured one on average and up to 1.1 eV off; no alloy or metallic compound was checked, and of magnetic compounds only two oxides, whose O vacancies were 0.3 and 0.9 eV too high."}, "notes": ["It is in a ferromagnetic supercell of 56 atoms that repeats every 10.4 Å.", "In the compound the chemical potential of Cu is at most its element's, and wherever it is lower, the vacancy costs less by as much.", "The remaining notes are on the crystal's structure and ground state.", "Without a U, r²SCAN can turn an insulating sulfide or selenide with moments into a metal, as r²SCAN did GaV₄S₈ in our tests, though most such metals had no gap in HSE06 either.", "r²SCAN can give a metal moments that are too large, or that the real one lacks, and can choose the wrong order."], "values": {"formation_energy_with_its_atom_put_in_its_element_eV": 1.15, "the_same_with_no_atom_moved_eV": 1.21, "element_as": "fcc Cu (space group Fm-3m)", "change_of_net_moment_muB": -0.6}, "structure": {"origin_choice": 2, "cell": {"a": 10.375}, "sites": [["Cu", "8a", 0.125, 0.125, 0.125], ["Cr", "16d", 0.5, 0.5, 0.5], ["Se", "32e", 0.2571, 0.2571, 0.2571]], "relaxed_in": "r²SCAN", "starting_structure": "a measured one from the Crystallography Open Database"}, "ground_state": {"method": "r²SCAN", "program": "dft", "energy_above_hull_meV_per_atom": 0, "magnetic_order": "ferromagnetic"}, "notes_on_the_results": {"notes": ["Relaxing moves the nearest atoms: 4 Se by 0.03 Å inwards.", "A learned potential (PET-OMat) gave DFT its first guess, and found no other low minimum by pushing the atoms around this vacancy."]}, "run_times": {"this_property": ["The learned potential PET-OMat, relaxations of a supercell with a vacancy (55 atoms, 1 defect position): 36 s on 16 vCPUs (AMD EPYC).", "r²SCAN relaxation in a fixed cell, 2 runs (3×3×3 k-mesh, spin-polarised, 4 steps): 52 s (55 atoms) and 63 s (56 atoms) on 16 vCPUs (AMD EPYC).", "r²SCAN single point, 3 runs (spin-polarised): from 12 s (14 atoms, 8×8×8 k-mesh) to 89 s (55 atoms, 128 k-points) on 16 vCPUs (AMD EPYC), summing to 2.5 min.", "r²SCAN single point (14 atoms, 108 k-points, spin-polarised): 18 s on 4 vCPUs (AMD EPYC).", "Together these used 82 vCPU-minutes.", "Its runs, timed or not, include those on the perfect crystal, but not any shared ones behind its element's energy."]}}